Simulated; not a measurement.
{"formula": "Sr2Ni(SeO3)3", "space_group": "P-1", "property": "Bader charges", "method": {"name": "r²SCAN+U (U = 2.4 eV on Ni), with Bader's analysis of the density", "program": "our DFT code", "known_error": "In our tests on over 100 crystals, our DFT code's and VASP's mean charges of an element differed by 0.01 e in the median, and by about 0.3 e at most, in perchlorates, where our DFT code's match a calculation with all the electrons."}, "notes": ["A Bader charge is not an oxidation state: in a salt it's usually smaller, and in an alloy it also counts how the atoms share the space.", "Our own script averages the atoms' charges, and gives any maximum of the density on a bond between two like atoms of a non-metal or metalloid to those atoms.", "The remaining notes are on the crystal's structure and ground state.", "In our tests on oxides of divalent Mn or Ni, the gap in r²SCAN with a U was mostly too narrow, by up to 1.8 eV.", "r²SCAN+U can choose the wrong magnetic order, or give one to a crystal that really has none."], "structure": {"cell": {"a": 7.305, "b": 7.622, "c": 8.732, "alpha": 103.06, "beta": 105.59, "gamma": 95.25}, "sites": [["Sr", "2i", 0.1264, 0.4826, 0.3049], ["Sr", "2i", 0.2556, 0.9148, 0.1107], ["Ni", "2i", 0.4046, 0.6648, 0.7468], ["Se", "2i", 0.1375, 0.9165, 0.7043], ["Se", "2i", 0.2666, 0.3625, 0.9117], ["Se", "2i", 0.4042, 0.2128, 0.5448], ["O", "2i", 0.0091, 0.1239, 0.1815], ["O", "2i", 0.026, 0.2949, 0.854], ["O", "2i", 0.135, 0.6979, 0.5973], ["O", "2i", 0.2697, 0.589, 0.9097], ["O", "2i", 0.328, 0.3612, 0.1139], ["O", "2i", 0.3352, 0.4229, 0.5731], ["O", "2i", 0.3573, 0.9443, 0.849], ["O", "2i", 0.3709, 0.7503, 0.3266], ["O", "2i", 0.4372, 0.187, 0.3566]], "relaxed_in": "r²SCAN+U (U = 2.4 eV on Ni)", "starting_structure": "a calculated one from the Materials Project"}, "values": {"mean_charges_e": {"Sr": 1.7, "Ni": 1.38, "Se": 2.02, "O": -1.2}, "mean_basin_volumes_Å3": {"Sr": 17.1, "Ni": 9.2, "Se": 16.0, "O": 14.9}}, "ground_state": {"method": "r²SCAN+U", "program": "our DFT code", "energy_above_hull_meV_per_atom": 0, "magnetic_order": "antiferromagnetic"}, "run_times": {"this_property": ["Our DFT code, r²SCAN+U single point with Bader charges (60 atoms, 60 k-points, spin-polarised): 4.9 min on 16 vCPUs (AMD EPYC)."]}}